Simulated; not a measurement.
{"formula": "CH6ClN2NaO2", "space_group": "Pmn2_1", "property": "electric field gradients and quadrupole couplings", "method": {"name": "r²SCAN+rVV10", "program": "dft", "known_error": "In our tests on 74 crystals, 83 quadrupole couplings of various elements lay typically 10% from the measured ones, and within 25% four times in five, though small ones can be far off."}, "notes": ["The gradients are for atoms at rest. Vzz is the tensor's principal value of largest size. A coupling is the size of eQVzz/h, for the isotope's tabulated quadrupole moment Q (Stone, IAEA, INDC(NDS)-0833, 2021). A site's number counts its element's sites in the structure's order.", "Our tests had no ²H, and no ¹⁴N in a molecule. Where water or a CH₃, NH₃ or NH₄ group turns, a measured coupling is an average, and can be far smaller.", "The remaining notes are on the crystal's structure and ground state.", "The gap in r²SCAN+rVV10 is typically 20 to 30% too narrow, by our tests."], "caution": "Some of these results are doubtful; see the notes after them.", "values": {"sites": {"Na1": {"Vzz_1e21_V_per_m2": -1.19, "asymmetry": 0.06, "isotope": "23Na", "quadrupole_coupling_size_MHz": 3.0, "highest_NQR_line_MHz": 1.5}, "Na2": {"Vzz_1e21_V_per_m2": -1.08, "asymmetry": 0.02, "isotope": "23Na", "quadrupole_coupling_size_MHz": 2.71, "highest_NQR_line_MHz": 1.36}, "C": {"Vzz_1e21_V_per_m2": 2.94, "asymmetry": 0.06}, "O1": {"Vzz_1e21_V_per_m2": -13.7, "asymmetry": 0.78, "isotope": "17O", "quadrupole_coupling_size_MHz": 8.45, "highest_NQR_line_MHz": 2.32}, "O2": {"Vzz_1e21_V_per_m2": -13.8, "asymmetry": 0.82, "isotope": "17O", "quadrupole_coupling_size_MHz": 8.54, "highest_NQR_line_MHz": 2.33}, "O3": {"Vzz_1e21_V_per_m2": 12.4, "asymmetry": 0.91, "isotope": "17O", "quadrupole_coupling_size_MHz": 7.7, "highest_NQR_line_MHz": 2.07}, "N1": {"Vzz_1e21_V_per_m2": -8.29, "asymmetry": 0.25, "isotope": "14N", "quadrupole_coupling_size_MHz": 4.1, "highest_NQR_line_MHz": 3.32}, "N2": {"Vzz_1e21_V_per_m2": -8.36, "asymmetry": 0.24, "isotope": "14N", "quadrupole_coupling_size_MHz": 4.13, "highest_NQR_line_MHz": 3.35}, "H1": {"Vzz_1e21_V_per_m2": 3.72, "asymmetry": 0.12, "isotope": "2H", "quadrupole_coupling_size_MHz": 0.257, "highest_NQR_line_MHz": 0.201}, "H2": {"Vzz_1e21_V_per_m2": 3.58, "asymmetry": 0.13, "isotope": "2H", "quadrupole_coupling_size_MHz": 0.247, "highest_NQR_line_MHz": 0.193}, "H3": {"Vzz_1e21_V_per_m2": 3.45, "asymmetry": 0.19, "isotope": "2H", "quadrupole_coupling_size_MHz": 0.239, "highest_NQR_line_MHz": 0.19}, "H4": {"Vzz_1e21_V_per_m2": 3.44, "asymmetry": 0.19, "isotope": "2H", "quadrupole_coupling_size_MHz": 0.238, "highest_NQR_line_MHz": 0.19}, "H5": {"Vzz_1e21_V_per_m2": 3.54, "asymmetry": 0.18, "isotope": "2H", "quadrupole_coupling_size_MHz": 0.245, "highest_NQR_line_MHz": 0.194}, "H6": {"Vzz_1e21_V_per_m2": 3.46, "asymmetry": 0.19, "isotope": "2H", "quadrupole_coupling_size_MHz": 0.239, "highest_NQR_line_MHz": 0.191}, "Cl": {"Vzz_1e21_V_per_m2": 0.66, "asymmetry": 0.81, "Vzz_axis": "at 40° to the line to its nearest atom, an H", "isotope": "35Cl", "quadrupole_coupling_size_MHz": 1.3, "highest_NQR_line_MHz": 0.717}}}, "structure": {"cell": {"a": 17.257, "b": 6.354, "c": 5.073}, "sites": [["Na", "2a", 0, 0.0008, 0], ["Na", "2a", 0, 0.4766, 0.0057], ["C", "4b", 0.1622, 0.2544, 0.2087], ["O", "2a", 0, 0.2393, 0.6511], ["O", "2a", 0, 0.7425, 0.3192], ["O", "4b", 0.0895, 0.2376, 0.2026], ["N", "4b", 0.1976, 0.3844, 0.3794], ["N", "4b", 0.2073, 0.1453, 0.0409], ["H", "4b", 0.0441, 0.7446, 0.4397], ["H", "4b", 0.0433, 0.24, 0.5264], ["H", "4b", 0.1652, 0.4708, 0.5054], ["H", "4b", 0.1822, 0.0283, 0.9356], ["H", "4b", 0.2343, 0.8445, 0.5513], ["H", "4b", 0.2559, 0.3807, 0.4025], ["Cl", "4b", 0.1169, 0.733, 0.7868]], "relaxed_in": "r²SCAN+rVV10", "starting_structure": "a measured one from the Crystallography Open Database"}, "ground_state": {"method": "r²SCAN+rVV10", "program": "dft", "energy_above_hull_meV_per_atom": 20, "magnetic_order": "none"}, "notes_on_the_results": {"notes": ["By Löwdin's projections, Cl's p orbital along the axis of Vzz holds 1.88 electrons, and the two across it 1.91 each on average. These counts move charge from anions to cations, so they compare only between sites with like neighbours, and to about 0.03 electron. In our tests an imbalance of under 0.2 electron followed the gradient poorly.", "Where the asymmetry is near 1, Vzz's sign and axis say little."]}, "run_times": {"this_property": ["r²SCAN+rVV10 single point with electric field gradients (52 atoms, 80 k-points): 22 s on 16 vCPUs (AMD EPYC).", "r²SCAN+rVV10 single point (52 atoms, 80 k-points): 33 s on 16 vCPUs (AMD EPYC).", "Together these used 15 vCPU-minutes."]}}